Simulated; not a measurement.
{"formula": "PtCu3", "space_group": "Pm-3m", "property": "vacancy", "of": {"defect": "Cu vacancy", "charge": 0}, "method": {"name": "r²SCAN supercell, relaxed in a fixed cell", "program": "dft", "known_error": "In 25 pure metals the vacancy's energy was 0.3 eV from the measured one on average and up to 1.1 eV off; no alloy or metallic compound was checked, and of magnetic compounds only two oxides, whose O vacancies were 0.3 and 0.9 eV too high."}, "notes": ["It is in a supercell of 64 atoms that repeats every 10.4 Å.", "In the compound the chemical potential of Cu is at most its element's, and wherever it is lower, the vacancy costs less by as much.", "The values leave out spin–orbit coupling."], "structure": {"cell": {"a": 3.684}, "sites": [["Pt", "1a", 0, 0, 0], ["Cu", "3c", 0, 0.5, 0.5]], "relaxed_in": "r²SCAN", "starting_structure": "a calculated one from the Materials Project"}, "values": {"formation_energy_with_its_atom_put_in_its_element_eV": 1.39, "the_same_with_no_atom_moved_eV": 1.42, "element_as": "fcc Cu (space group Fm-3m)", "change_of_net_moment_muB": 0.0}, "ground_state": {"method": "r²SCAN", "program": "dft", "energy_above_hull_meV_per_atom": 0, "magnetic_order": "none"}, "notes_on_the_results": {"notes": ["Relaxing moves the nearest atoms: 4 Pt by 0.02 Å inwards on average; 8 Cu by 0.02 Å inwards on average.", "A learned potential (PET-OMat) gave DFT its first guess, and found no other low minimum by pushing the atoms around this vacancy."]}, "run_times": {"this_property": ["The learned potential PET-OMat, relaxations of a supercell with a vacancy (63 atoms, 1 defect position): 19 s on 16 vCPUs (Intel Xeon).", "r²SCAN relaxation in a fixed cell, 2 runs (3×3×3 k-mesh, 4 steps): 3.6 min (63 atoms) and 5.1 min (64 atoms) on 16 vCPUs.", "r²SCAN single point, 4 runs (63 atoms): from 63 s (3×3×3 k-mesh) to 6.8 min (6×6×6 k-mesh) on 16 vCPUs, summing to 15 min.", "r²SCAN single point, 2 runs (4 atoms): 2 s (432 k-points) and 6 s (3,456 k-points) on 4 vCPUs (AMD EPYC).", "Together these used 6.4 vCPU-hours.", "Its runs, timed or not, include those on the perfect crystal, but not any shared ones behind its element's energy."]}}